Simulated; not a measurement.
{"formula": "K4Np3PuSe8", "space_group": "R-3m", "property": "orbital make-up of the electronic states", "method": {"name": "r²SCAN+rVV10, with Löwdin's projections of the states", "program": "our DFT code", "known_error": "In our tests on 61 crystals, our DFT code and VASP agreed within 0.05 eV on a centre and 1 point on a share nine times in ten, but another choice of orbitals often changes a share by 10 to 60% of itself, and typically moves a centre by 0.1 eV, or by 0.3 for an early metal's d and 0.7 for a metal's p."}, "notes": ["Our DFT code projects the states on free atoms' orbitals, made orthogonal by Löwdin's method, and our own script averages over energy, so counts and shares are approximate.", "A shell's centre is the mean energy of the middle 80% of its filled states, over all its element's atoms, and its marks are the means around their 10% and 90% points. Its count includes its share of the bonds, so a formally empty shell has one too.", "Energies are from the valence-band top, and states are counted down to −12 eV, or −17 for K 3p, Np 6d, Pu 6d and Se 4p. A shell may have gaps between its marks, so its centre is a mean and needn't be a level. Weight in a distant band can pull a mark far out, and the centre too.", "In reality the 5f states of Np and Pu are much changed by spin–orbit coupling and by correlation, which are left out, so their figures are only a rough guide.", "The shares of the highest filled and the lowest empty state are means over any states that are degenerate with them. Those within 0.3 eV can differ, since a flatter band nearby can outweigh that state.", "The rest of the states lies in shells that aren't named, such as most elements' outer s, or in no orbital, as between the atoms. Most metals' empty p shells aren't projected on, so their neighbours' counts and shares take in part of that weight.", "The d shells of Np and Pu are wide enough to take in part of the neighbours' states, so their weight in the filled states can be too high.", "These states are calculated without spin–orbit coupling, which would split Se 4p.", "The remaining notes are on the crystal's structure and ground state.", "A partly filled 5f shell has several states in r²SCAN, and a calculation can end in one that is up to 0.1 eV per atom above the lowest, with another gap and another ranking of the magnetic orders.", "The ground state's moments on neptunium and plutonium are the spins alone, without the orbital moments that spin–orbit coupling brings. The real moments on neptunium and plutonium, and their order, may be quite different, or they may vanish.", "r²SCAN puts the filled 5f levels of neptunium and plutonium too high and the empty ones too low, so the real gap may be much wider than r²SCAN's.", "r²SCAN+rVV10 can choose the wrong magnetic order, or give one to a crystal that really has none."], "caution": "The crystal's structure or ground state is in some doubt; see the notes after the results.", "values": {"filled_shells": {"K 3p": {"electrons_per_atom": 6.0, "centre_eV": -14.49, "lower_mark_eV": -14.6, "upper_mark_eV": -14.3}, "Np 6d": {"electrons_per_atom": 1.9, "centre_eV": null, "lower_mark_eV": null, "upper_mark_eV": -2.3}, "Np 5f": {"electrons_per_atom": 4.2, "centre_eV": -0.72, "lower_mark_eV": -2.0, "upper_mark_eV": -0.4}, "Pu 6d": {"electrons_per_atom": 2.0, "centre_eV": null, "lower_mark_eV": null, "upper_mark_eV": -2.4}, "Pu 5f": {"electrons_per_atom": 5.3, "centre_eV": -1.04, "lower_mark_eV": -2.3, "upper_mark_eV": -0.5}, "Se 4p": {"electrons_per_atom": 4.7, "centre_eV": -2.9, "lower_mark_eV": -4.0, "upper_mark_eV": -2.1}}, "shares_within_0.3_eV_of_the_valence_band_top_percent": {"Np 5f": 74, "Se 4p": 16, "Pu 5f": 5, "Np 6d": 3, "Pu 6d": 1, "the rest": 1}, "shares_within_0.3_eV_of_the_conduction_band_bottom_percent": {"Pu 5f": 82, "Se 4p": 7, "Np 5f": 4, "Np 6d": 4, "Pu 6d": 1, "the rest": 2}, "shares_of_the_highest_filled_state_percent": {"Np 5f": 73, "Se 4p": 25, "Pu 5f": 2, "the rest": 1}, "shares_of_the_lowest_empty_state_percent": {"Pu 5f": 88, "Np 6d": 6, "Se 4p": 2, "Np 5f": 2, "the rest": 2}, "other_spins_edge_below_the_valence_band_top_eV": 1.79, "other_spins_edge_above_the_conduction_band_bottom_eV": 0.85, "top_and_bottom_have_opposite_spins": false}, "structure": {"cell": {"a": 8.603, "c": 22.614}, "sites": [["K", "3a", 0, 0, 0], ["K", "9e", 0.5, 0, 0], ["Np", "9d", 0.5, 0, 0.5], ["Pu", "3b", 0, 0, 0.5], ["Se", "6c", 0, 0, 0.2376], ["Se", "18h", 0.1668, 0.8332, 0.0962]], "relaxed_in": "r²SCAN+rVV10", "starting_structure": "a calculated one from the Alexandria database"}, "ground_state": {"method": "r²SCAN+rVV10", "program": "our DFT code", "energy_above_hull_meV_per_atom": 0, "magnetic_order": "ferromagnetic", "kind_of_order_is_decided_in_this_method": false}, "notes_on_the_results": {"notes": ["Part of Np 6d lies far down, among the s bands, which pull its lower mark down to −12.9 eV, and can pull its centre too, which comes out at −4.26 eV, so neither is given as a value.", "Part of Pu 6d lies far down, among the s bands, which pull its lower mark down to −12.9 eV, and can pull its centre too, which comes out at −4.74 eV, so neither is given as a value.", "The highest energy at which K 3p holds most of the states is −14.38 eV, and the next band begins 0.85 eV above that.", "The remaining notes are on the crystal's structure and ground state.", "The magnetic order is undecided, since no other order was obtained on this structure.", "A distortion to a lower symmetry strains the crystal by up to 0.2%, which is averaged out in the structure that is given."]}, "run_times": {"this_property": ["Our DFT code, r²SCAN+rVV10 single point with density of states, 2 runs (16 atoms, 8×8×8 k-mesh for the density of states, spin-polarised): 6.8 min (4×4×4 k-mesh) and 7.3 min (6×6×6 k-mesh) on 16 vCPUs (AMD EPYC)."]}}